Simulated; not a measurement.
{"formula": "C4H10N4O2", "space_group": "C2/c", "property": "band gap", "method": {"name": "HSE06, without phonons or spin–orbit coupling, but for the values that name the coupling", "program": "dft", "known_error": "In our tests on crystals of molecules or rare-gas atoms, HSE06's gap was 2 to 4.6 eV narrower than our G₀W₀'s and 3.8 narrower than one measured band gap, though 0.3 above one edge of absorption."}, "notes": ["HSE06's band edges were sought on its k-mesh, at points where the ground state's bands lie at or near their edges, and where its own levels pointed to a narrower gap. So a place that symmetry doesn't fix is usually taken from those bands, and is only rough.", "Coordinates of k are in the reciprocal axes of the conventional cell."], "caution": "The crystal's structure or ground state is in some doubt; see the notes after the results.", "structure": {"cell": {"a": 5.602, "b": 10.024, "c": 11.788, "beta": 90.81}, "sites": [["C", "8f", 0.0473, 0.079, 0.1891], ["C", "8f", 0.2738, 0.0623, 0.9026], ["H", "8f", -0.0242, 0.1651, 0.1431], ["H", "8f", 0.1303, 0.3874, 0.1653], ["H", "8f", 0.1481, 0.4648, 0.5813], ["H", "8f", 0.2418, 0.0831, 0.1893], ["H", "8f", 0.2831, 0.1256, 0.9775], ["O", "8f", 0.0488, 0.2491, 0.5991], ["N", "8f", 0.0259, 0.0418, 0.8694], ["N", "8f", 0.1282, 0.1407, 0.6328]], "relaxed_in": "r²SCAN+rVV10", "starting_structure": "a measured one from the Crystallography Open Database"}, "values": {"band_gap_eV": 4.68, "gap_type": "indirect, but nearly direct", "valence_top_at": "zone-boundary point k = (0.5, 0.5, 0)", "conduction_bottom_at": "near k = (0.39, 0.74, 0.1)", "least_direct_gap_eV": 4.69, "least_direct_gap_at": "zone-boundary point k = (0.5, 0.5, 0)", "band_gap_with_spin_orbit_eV": 4.68}, "ground_state": {"method": "r²SCAN+rVV10", "program": "dft", "energy_above_hull_meV_per_atom": 402, "band_gap_eV": 3.17, "magnetic_order": "none"}, "notes_on_the_results": {"notes": ["At their nearest, the two edges' k-points lie 0.20 Å⁻¹ apart.", "Spin–orbit coupling doesn't change the gap in r²SCAN on this structure, and so is taken not to change HSE06's.", "The remaining notes are on the crystal's structure and ground state.", "Its volume ends 14% smaller and its cell's c ends 12% shorter than in the measured structure from which it began. The calculation leaves out thermal and zero-point expansion.", "Another structure of this formula, a measured one (COD 4503129) in space group P-1, made of separate CH₄ON₂ and C₃H₆ON₂ groups, lies 334 meV per atom below the crystal."]}, "run_times": {"this_property": ["HSE06 single point with band energies (40 atoms, 24 k-points, bands at 8 k-points): 20 s on 16 vCPUs (AMD EPYC).", "r²SCAN single point (40 atoms, 30 k-points): 21 s on 4 vCPUs (Intel Xeon).", "r²SCAN single point (40 atoms, 120 k-points): 8 s on 16 vCPUs (AMD EPYC).", "r²SCAN single point with band energies, 2 runs (40 atoms, 30 k-points): 10 s (bands at 83 k-points) and 11 s (bands at 66 k-points) on 16 vCPUs (AMD EPYC).", "r²SCAN+SOC single point with band energies (40 atoms, 30 k-points, with a search for the band edges over many further k-points): 23 s on 16 vCPUs (AMD EPYC).", "Together these used 21 vCPU-minutes.", "Of these, the runs added for a study of the band edges with spin–orbit coupling (methods run: r²SCAN, r²SCAN+SOC) used 15 vCPU-minutes.", "A calculation may also rest on runs that weren't added for it."]}}